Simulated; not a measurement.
{"reaction": "AlCl2(OtBu) → AlCl2 + OtBu", "what": "Loss of OtBu from (tert-butoxo)dichloroaluminium as a radical, in the gas", "ligands": {"OtBu": "tert-butoxo"}, "about": "Each species is calculated as one uncharged molecule in vacuum, in its lowest form found, whatever its form in a real solid, liquid or vapour. Molecules are chosen to fill series, and some have never been made.", "series": ["Loss of OtBu from MCl2(OtBu) as a radical, in the gas", "Loss of X from AlCl2X as a radical, in the gas", "Loss of OtBu from Al(OtBu)Z2 as a radical, in the gas"], "method": {"program": "The DFT code, in Gaussian basis sets, with all electrons and scalar relativity (X2C).", "structures": "Shapes, conformers and spins were searched with the learned potential OrbMol-v2. The lowest few of each spin were then relaxed in PBE0-D3(BJ), which also gave the harmonic vibrations. That used x2c-TZVPPall on C and H, and the energies' basis on other atoms.", "energies": "Single points on those structures, each with a search for lower electronic states, in x2c-TZVPPall (quadruple zeta from K on) with added diffuse functions, and with no counterpoise correction. Open shells are unrestricted, and so is a singlet where that lowers it. Each species has the spin that is lowest in ωB97M-V, which is the main method. ωB97M(2) is a double hybrid.", "CCSD(T)": "On restricted Hartree–Fock orbitals, in x2c-TZVPPall, plus MP2's change on going to x2c-QZVPPall with added diffuse functions. Hf to Hg instead have cc-pwCVTZ-PP and cc-pwCVQZ-PP, with core potentials. The valence is correlated, with any shells just under it, and the rest is frozen. It isn't extrapolated to a complete basis.", "thermal_terms": "An ideal gas at 1 bar, of rigid rotors with PBE0-D3(BJ)'s unscaled harmonic vibrations. The entropy of modes under about 100 cm⁻¹ is damped by Grimme's formula. Only one conformer counts, so entropies and free energies of floppy molecules are rough. All the methods share these terms, and the spin–orbit shift.", "charges_and_bond_orders": "Intrinsic charges and spin populations come from the DFT code's own form of intrinsic atomic orbitals, and bond orders are Wiberg–Mayer indices in similar orbitals.", "spin_orbit_coupling": "Only degenerate radicals' first-order lowering is counted, from their PBE0 orbitals, or for a free atom from the DFT code's built-in PBE atom."}, "check_against_measurements": "This reaction counts as unchecked, as the check had too few cases like it. On 36 measured main-group bond enthalpies (nearly all to H, halogens or alkyls, and none of them to Ga or In), ωB97M-V is off by a mean of 10 kJ/mol (3.1%), and passes the marks that were set beforehand.", "check_of_the_search": "Of 139 random reactions that were searched again, with 2.5 times the effort and other random starts, 0 of 263 species and 2 of 32 saddles came out over 4 kJ/mol lower. The largest fall in a barrier was 41 kJ/mol (13%). The reaction enthalpies moved by a mean of 0.1 kJ/mol (0.04%). That leaves out 1 whose repeat hadn't ended.", "products_less_reactants": {"enthalpy_at_298_K_kJ_per_mol": {"ωB97M-V": 482.9, "PBE0-D3(BJ)": 452.0, "r²SCAN-D4": 451.1, "ωB97M(2)": 481.2, "CCSD(T)": 487.6}, "agreement": "The 5 values agree on its sign. They span 36 kJ/mol, or 8% of ωB97M-V's.", "its_parts_kJ_per_mol": {"ωB97M-V electronic energy": 494.1, "spin–orbit shift": -0.8, "PBE0-D3(BJ) zero-point energy": -11.9, "heating to 298 K": 1.4}, "PBE0-D3(BJ)_entropy_at_298_K_J_per_mol_K": 182, "ωB97M-V_Gibbs_energy_at_1_bar_kJ_per_mol": {"298 K": 429, "500 K": 389, "700 K": 350}, "D3(BJ)_dispersion's_part_of_PBE0's_value_kJ_per_mol": 11.7}, "the_broken_bond_in_PBE0-D3(BJ)": {"ligand": "OtBu", "distances_Å": {"Al–O": 1.661}, "bond_order": 0.83, "relaxed_force_constant_N_per_m": 438, "ligand's_intrinsic_charge_e": -0.45, "ligand's_Bader_charge_e": -0.82, "electronic_energy_to_part_the_unrelaxed_fragments_kJ_per_mol": 468, "their_relaxation_afterwards_kJ_per_mol": {"the rest": -1, "the ligand": -6}}, "ceilings_on_the_rate": {"method": "A rough ceiling, as no path was searched: the equilibrium constant, times the rate at which the two products would rejoin if every collision of hard spheres 5 Å across did so, and at most kT/h. A barrier to rejoining, a change of spin or the need to line up makes the real rate lower, perhaps by powers of ten. It's the forward rate alone, in the high-pressure limit, so a small molecule at a reactor's pressure can be far slower, and a surface far faster. The rates aren't checked against measurements, and an error of 10 kJ/mol changes one 8-fold at 300 °C. The methods share their entropies, whose error can be tenfold too, and isn't in the spread.", "200 °C": {"log10_of_the_rate_per_s": {"ωB97M-V": -33.8, "PBE0-D3(BJ)": -30.4, "r²SCAN-D4": -30.3, "ωB97M(2)": -33.6, "CCSD(T)": -34.3}, "spread_across_methods_in_powers_of_ten": 4.0, "in_ωB97M-V": {"set_by": "the products' parting", "ΔH_kJ_per_mol": 482, "log10_of_the_prefactor_of_exp(−ΔH/RT)_per_s": 19.4}}, "300 °C": {"log10_of_the_rate_per_s": {"ωB97M-V": -24.4, "PBE0-D3(BJ)": -21.6, "r²SCAN-D4": -21.5, "ωB97M(2)": -24.3, "CCSD(T)": -24.9}, "spread_across_methods_in_powers_of_ten": 3.3, "in_ωB97M-V": {"set_by": "the products' parting", "ΔH_kJ_per_mol": 481, "log10_of_the_prefactor_of_exp(−ΔH/RT)_per_s": 19.4}}, "400 °C": {"log10_of_the_rate_per_s": {"ωB97M-V": -17.9, "PBE0-D3(BJ)": -15.5, "r²SCAN-D4": -15.4, "ωB97M(2)": -17.7, "CCSD(T)": -18.2}, "spread_across_methods_in_powers_of_ten": 2.8, "in_ωB97M-V": {"set_by": "the products' parting", "ΔH_kJ_per_mol": 479, "log10_of_the_prefactor_of_exp(−ΔH/RT)_per_s": 19.3}}}, "species": [{"species": "AlCl2(OtBu)", "name": "(tert-butoxo)dichloroaluminium", "formula": "C4H9AlCl2O", "spin": "singlet", "starts_relaxed": {"by the learned potential": 32, "by DFT, until clearly higher": 2}, "in_PBE0-D3(BJ)": {"bonds_to_the_centre": [{"ligand": "Cl", "count": 1, "distances_Å": {"Al–Cl": 2.083}, "bond_order": 0.93, "relaxed_force_constant_N_per_m": 265, "ligand's_intrinsic_charge_e": -0.37}, {"ligand": "Cl", "count": 1, "distances_Å": {"Al–Cl": 2.073}, "bond_order": 0.97, "relaxed_force_constant_N_per_m": 277, "ligand's_intrinsic_charge_e": -0.36}, {"ligand": "OtBu", "count": 1, "distances_Å": {"Al–O": 1.661}, "bond_order": 0.83, "relaxed_force_constant_N_per_m": 438, "ligand's_intrinsic_charge_e": -0.45}], "angles_degrees": {"Cl–Al–Cl": [118], "Cl–Al–O": [119, 123]}, "centre's_charge_e": {"intrinsic": 1.17, "Bader": 2.45}, "dipole_moment_D": 2.27, "highest_filled_level_eV": -8.49, "orbital_gap_eV": 7.47, "zero_point_energy_kJ_per_mol": 340.1, "entropy_at_298_K_J_per_mol_K": 430, "strongest_harmonic_infrared_bands_[cm⁻¹,km/mol]": [[611, 190], [1105, 251], [1231, 214], [1392, 48], [3139, 76]], "atoms_Å": "Al 0.000 0.000 0.000; Cl 0.613 1.981 0.197; Cl -1.221 -0.499 -1.599; C 0.639 -0.460 3.336; C 1.224 -1.343 2.243; C 2.661 -0.946 1.942; C 1.145 -2.808 2.640; O 0.445 -1.197 1.062; H 0.685 0.592 3.046; H 1.193 -0.578 4.269; H -0.403 -0.729 3.519; H 2.716 0.105 1.648; H 3.059 -1.559 1.131; H 3.295 -1.085 2.820; H 0.109 -3.094 2.823; H 1.539 -3.437 1.840; H 1.724 -2.995 3.546"}}, {"species": "AlCl2", "name": "aluminium dichloride", "formula": "AlCl2", "spin": "doublet", "⟨S²⟩_in_ωB97M-V": 0.751, "starts_relaxed": {"by the learned potential": 8, "by DFT, until clearly higher": 3}, "in_PBE0-D3(BJ)": {"bonds_to_the_centre": [{"ligand": "Cl", "count": 2, "distances_Å": {"Al–Cl": 2.101}, "bond_order": 1.0, "relaxed_force_constant_N_per_m": 241, "ligand's_intrinsic_charge_e": -0.36}], "angles_degrees": {"Cl–Al–Cl": [119]}, "centre's_charge_e": {"intrinsic": 0.72, "Bader": 1.63}, "centre's_intrinsic_spin_population": 0.83, "dipole_moment_D": 1.49, "highest_filled_level_eV": -6.72, "orbital_gap_eV": 3.38, "zero_point_energy_kJ_per_mol": 7.0, "entropy_at_298_K_J_per_mol_K": 290, "strongest_harmonic_infrared_bands_[cm⁻¹,km/mol]": [[144, 7], [456, 46], [571, 169]], "atoms_Å": "Al 0.000 0.000 0.000; Cl 0.997 0.455 -1.792; Cl 0.917 -1.303 1.369"}}, {"species": "OtBu", "name": "tert-butoxyl radical", "formula": "C4H9O", "smiles": "CC(C)(C)[O]", "spin": "doublet", "⟨S²⟩_in_ωB97M-V": 0.754}], "run_times": ["search over shapes, conformers and spins, with the learned potential OrbMol-v2, 3 runs (3 to 17 atoms): 9 to 87 s each on 4 vCPUs (AMD EPYC, Intel Xeon).", "PBE0-D3(BJ) relaxations and vibrations, in the DFT code (17 atoms): 78 s on 8 vCPUs (AMD EPYC).", "single points in four functionals, with PBE0's charges and bond orders, in the DFT code (17 atoms): 58 s on 8 vCPUs (AMD EPYC).", "PBE0-D3(BJ) relaxations and vibrations, in the DFT code, 2 runs (3 to 14 atoms): 31 to 50 s each on 4 vCPUs (AMD EPYC).", "single points in four functionals, with PBE0's charges and bond orders, in the DFT code, 2 runs (3 to 14 atoms): 10 to 85 s each on 4 vCPUs (AMD EPYC).", "CCSD(T) in a triple-zeta basis, and MP2 in a quadruple-zeta one, in the DFT code, 2 runs (14 to 17 atoms): 158 to 304 s each on 16 vCPUs (AMD EPYC).", "CCSD(T) in a triple-zeta basis, and MP2 in a quadruple-zeta one, in the DFT code (3 atoms): 8 s on 4 vCPUs (AMD EPYC).", "PBE0-D3(BJ) single points of the two unrelaxed fragments, in the DFT code (14 atoms): 14 s on 4 vCPUs (AMD EPYC)."]}